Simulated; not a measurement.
{"formula": "K2TlPaS4", "space_group": "P2/m", "property": "relaxed structure and formation energy", "method": {"name": "r²SCAN+rVV10", "program": "dft", "known_error": "On compounds of Pa to Cm in our tests, with or without rVV10, it missed over 50 measured formation enthalpies by 0.07 to 0.08 eV per atom and 147 volumes by 2.2% on average. Its competing phases and elements may have used any of our builds. Put on one zero, their energies agreed within 0.13 meV per atom in nine of ten, but about one magnetic run in fifty ended in another state."}, "notes": ["A learned potential took the relaxation's first steps, and DFT finished it. No distortion of lower symmetry was looked for, except any that an order of spins or orbitals brings, so the crystal may be unstable against one.", "The values with spin–orbit coupling rest on a further run, with no atom moved. All the others leave it out. With Pa to Cm we haven't tested the coupling's effect on the formation energy against measurement, and it can differ much between functionals and between programs.", "The hull is built from a list of measured and predicted phases of these elements, in the same method. Most of those were relaxed by a learned potential and then loosely by DFT, which in a few left the potential's cell as it was.", "In our tests the cohesive energies of Th to Cm missed by up to 1 eV per atom.", "Without spin–orbit coupling, which lowers free atoms of Tl, Pb, Bi and Po, the cohesive energy is too high.", "A label such as K1 counts that element's sites, in the structure's order.", "The formation energy is relative to bcc K, hcp Tl, tetragonal Pa and orthorhombic S₈.", "Our list of phases has no other structure of this formula, so none was compared.", "Few compounds of Pa have been made, so a missing competing phase is likelier than usual.", "Protactinium has no stable isotope, so this crystal is radioactive.", "Without spin–orbit coupling, a narrow gap in r²SCAN+rVV10 of a compound of Sb, Te, Hg or Tl can be too wide as well as too narrow.", "With spin–orbit coupling a gap in r²SCAN+rVV10 is usually too narrow, so it needn't be nearer the real one than the gap without."], "structure": {"cell": {"a": 7.455, "b": 4.163, "c": 7.683, "beta": 108.55}, "sites": [["K", "1a", 0, 0, 0], ["K", "1f", 0, 0.5, 0.5], ["Tl", "1e", 0.5, 0.5, 0], ["Pa", "1g", 0.5, 0, 0.5], ["S", "2m", 0.2926, 0, 0.7072], ["S", "2n", 0.296, 0.5, 0.2968]], "relaxed_in": "r²SCAN+rVV10", "before_relaxation": {"source": "a calculated one from the Alexandria database", "space_group": "P2/m", "cell": {"a": 7.597, "b": 4.21, "c": 7.775, "beta": 108.95}, "sites": [["K", "1a", 0, 0, 0], ["K", "1f", 0, 0.5, 0.5], ["Tl", "1e", 0.5, 0.5, 0], ["Pa", "1g", 0.5, 0, 0.5], ["S", "2m", 0.2961, 0, 0.7044], ["S", "2n", 0.2992, 0.5, 0.2994]]}}, "values": {"formation_energy_eV_per_atom": -1.495, "energy_above_hull_meV_per_atom": 18, "cohesive_energy_eV_per_atom": 4.42, "band_gap_eV": 1.15, "gap_is_direct": false, "least_direct_gap_eV": 1.33, "density_g_per_cm3": 4.71, "volume_Å3_per_atom": 28.26, "magnetic_order": "none", "formation_energy_with_spin_orbit_eV_per_atom": -1.485, "band_gap_with_spin_orbit_eV": 0.9, "least_direct_gap_with_spin_orbit_eV": 1.16, "dimensions_of_bonding": 3, "is_polar": false, "nearest_neighbours_Å": {"Pa–S": 2.55, "K–S": 3.07, "Tl–S": 3.09}, "neighbours": {"K1": "6 S (4 at 3.35 and 2 at 3.60 Å) [KS₆ octahedron, angles 77 to 103°]", "K2": "6 S (4 at 3.07 and 2 at 3.08 Å) [KS₆ octahedron, angles 76 to 104°]", "Tl": "6 S (4 at 3.09 and 2 at 3.12 Å) [TlS₆ octahedron, angles 73 to 107°]", "Pa": "6 S (2 at 2.55 and 4 at 2.75 Å) [PaS₆ octahedron, angles 82 to 98°]", "S1": "1 Pa at 2.55 Å, 3 K (2 at 3.07 and 1 at 3.60 Å) and 2 Tl at 3.09 Å", "S2": "2 Pa at 2.75 Å (98° apart), 3 K (1 at 3.08 and 2 at 3.35 Å) and 1 Tl at 3.12 Å"}, "lowest_mixture_of_other_formulas": [{"formula": "K3PaS4", "space_group": "P2/c", "share_of_atoms": 0.667, "formation_energy_eV_per_atom": -1.751, "structure_is_by_analogy": true}, {"formula": "Tl3PaS4", "space_group": "Cmmm", "share_of_atoms": 0.333, "formation_energy_eV_per_atom": -1.038, "structure_is_from": "OQMD"}], "energy_above_that_mixture_meV_per_atom": 18}, "notes_on_the_results": {"notes": ["Through its 6 S, Tl shares edges with 2 Tl and 4 Pa. Through its 6 S, Pa shares edges with 4 Tl and 2 Pa. That count leaves out K.", "No moments survive from a start with parallel spins.", "The band gap is indirect, from the zone-boundary point k = (0, 0, 0.5) to the zone-boundary point k = (0.5, 0.5, −0.5). The least direct gap lies at the zone-boundary point k = (0, 0, 0.5). Here k is in the reciprocal axes of the conventional cell."]}, "run_times": {"relaxation_and_ground_state": ["The learned potential PET-MAD, first guess at the structure, which DFT may not use (8 atoms): 13 s on 4 vCPUs (AMD EPYC).", "r²SCAN+rVV10 single point, 2 runs (8 atoms): 8 s (32 k-points) and 14 s (48 k-points, spin-polarised) on 4 vCPUs (Intel Xeon).", "r²SCAN+rVV10 relaxation, 2 runs (8 atoms): 10 s (168 k-points, 2 steps) and 12 s (80 k-points, 8 steps) on 16 vCPUs (Intel Xeon).", "r²SCAN+rVV10 single point with band energies (8 atoms, 48 k-points, bands at 110 k-points): 7 s on 16 vCPUs (Intel Xeon).", "r²SCAN+rVV10 single point with band energies (8 atoms, 48 k-points, bands at 47 k-points): 13 s on 4 vCPUs (Intel Xeon).", "r²SCAN+rVV10+SOC single point with band energies, 2 runs (8 atoms, 32 k-points): 7 s (with a search for the band edges over many further k-points) and 9 s (bands at 13 k-points) on 16 vCPUs (Intel Xeon).", "Together these used 15 vCPU-minutes."]}}